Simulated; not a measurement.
{"formula": "Mn(BH4)2", "space_group": "P-4n2", "property": "refractive index and optical absorption", "method": {"name": "r²SCAN by independent particles, moved to HSE06's gap, without excitons, local fields, phonons or spin–orbit coupling", "program": "dft", "known_error": "We have no test on magnets, and in our tests on 54 other crystals with direct gaps over 1.2 eV, it missed the refractive index measured below the gap by 3% on average."}, "notes": ["In a magnet one shift for all transitions is crude, and those within an ion's own shell, which colour many such crystals, are missing.", "The onsets share the error of HSE06's gap. We have no test on such salts of divalent manganese, and in our tests on ten ionic halides without moments, to which it gave 4 to 6 eV, HSE06 was 1.1 to 2.6 eV narrower than the measured band gap.", "The remaining notes are on the crystal's structure and ground state.", "The measured crystal that matches it was made under high pressure, and may be only metastable at normal pressure.", "A real form can lie above another if it is made at high pressure or temperature. DFT can also misrank two forms, as r²SCAN puts rutile above anatase, and hcp Co above bcc.", "r²SCAN can choose the wrong magnetic order, or give one to a crystal that really has none."], "caution": "The crystal's structure or ground state is in some doubt; see the notes after the results.", "structure": {"cell": {"a": 5.552, "c": 5.908}, "sites": [["Mn", "2a", 0, 0, 0], ["B", "4f", 0.2503, 0.2497, 0.25], ["H", "8i", 0.0356, 0.2188, 0.2848], ["H", "8i", 0.1411, 0.6714, 0.9149]], "relaxed_in": "r²SCAN", "starting_structure": "a measured one from the Crystallography Open Database"}, "values": {"refractive_index_at_long_wavelengths": 1.7, "electronic_permittivity": 2.9, "refractive_index_at_589_nm": 1.73, "refractive_index_at_589_nm_by_polarisation": {"across c": 1.72, "along c": 1.74}, "birefringence_at_long_wavelengths": 0.023, "birefringence_at_589_nm": 0.025, "abbe_number": 39, "onset_of_direct_absorption_at_1_per_μm_eV": 5.51, "onset_above_band_gap_eV": 0.18, "onset_of_direct_absorption_at_10_per_μm_eV": 5.58, "direct_absorption_at_589_nm_per_μm": 0, "efficiency_of_an_ideal_solar_cell_0.5_μm_thick_by_direct_absorption_percent": 0.0}, "ground_state": {"method": "r²SCAN", "program": "dft", "energy_above_hull_meV_per_atom": 6, "magnetic_order": "antiferromagnetic"}, "notes_on_the_results": {"notes": ["Every transition is moved up by 1.70 eV, which makes the least direct gap 5.50 eV, as in HSE06. The band gap in HSE06 is 5.33 eV, and without phonons nothing is absorbed between the two.", "The transition across r²SCAN's least direct gap, at Γ, is weak: its Kane energy 2|p|²/m is 0.20 eV, as a mean over polarisations (0.30 across c and 0.00 along c). That is summed over the 3 transitions within about 0.03 eV of the lowest. The first transition at that point whose mean Kane energy is 1 eV or more lies 2.11 eV higher. But absorption is strong just above that gap, so the transition across the least direct gap doesn't describe the edge.", "The polarisations' onsets lie close together: their spread, from where one reaches 1 per μm to where all do, is 0.02 eV.", "Up to 12 eV, the mean ε₂, smoothed, has peaks of 2.6 at 6.2 eV and 2.7 at 7.8 eV.", "The remaining notes are on the crystal's structure and ground state.", "The crystal lies 6 meV per atom above another structure of this formula, one from the Materials Project in space group I4_1/acd.", "Without a U, the gap in r²SCAN of a compound with moments on an open d shell can be several times too narrow."]}, "run_times": {"this_property": ["HSE06 single point (22 atoms, 32 k-points, spin-polarised): 17 s on 16 vCPUs (AMD EPYC).", "r²SCAN single point with independent-particle optics, 2 runs (22 atoms, 200 k-points, spin-polarised): 19 s (1 k-point for the optics, 42 empty bands) and 64 s (59 empty bands) on 16 vCPUs (AMD EPYC).", "Together these used 27 vCPU-minutes."]}}